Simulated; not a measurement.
{"formula": "Ca2ZrIr3", "space_group": "P6_3/mmc", "property": "optical response and colour of a metal", "method": {"name": "r²SCAN", "program": "dft", "known_error": "In our tests on 21 metals, its reflectance near 633 nm missed the measured one by 4 percentage points in the median, but by 19 to 28 in copper, TiN and AuAl₂, and in an earlier test by 38 in VN."}, "notes": ["The spectrum is that of independent particles, without local fields or spin–orbit coupling. The free electrons' damping isn't calculated, but taken as 0.1 eV. The transitions between bands are smeared by 0.1 eV, and their lifetimes, which would smooth peaks and dips, are left out.", "A reflectance is a flat surface's at normal incidence, and the colour is that of its mirror reflection in daylight. They and ε are means over polarisations. The film is free-standing and has that mean ε, and the sunlight is AM1.5G. The sphere is far smaller than the wavelength, and a value for a range is a mean over photon energy.", "The lowest plasmon is taken as the first energy at which ε₁ rises through zero with an ε₂ under 2, or under 5 if that zero is sharp. The strongest peak of energy loss can lie far higher. Over 8 eV ε₁ often grazes zero, so the plasmon can be many eV wide, and another zero could have counted. Its energy hasn't been tested against measurement."], "structure": {"cell": {"a": 5.716, "c": 8.215}, "sites": [["Ca", "4f", "1/3", "2/3", 0.0702], ["Zr", "2a", 0, 0, 0], ["Ir", "6h", 0.8232, 0.6464, 0.25]], "relaxed_in": "r²SCAN", "starting_structure": "a guess, made by putting other elements into another crystal's structure, and relaxing or resizing it with learned potentials"}, "values": {"unscreened_plasma_energy_of_free_electrons_eV": 3.75, "least_unscreened_plasma_energy_over_polarisations_eV": 3.66, "polarisation_of_plasmon_and_onset": "none, as they are those of the mean ε", "lowest_plasmon_eV": 12.31, "interband_onset_eV": null, "reflectance_percent": {"450 nm": 47, "550 nm": 55, "633 nm": 56, "650 nm": 56}, "permittivity_at_633_nm": {"ε1": -1.2, "ε2": 22}, "interband_ε2": {"0.5 eV": 45, "0.75 eV": 31, "1 eV": 28, "1.25 eV": 31, "1.5 eV": 26, "2 eV": 21, "3 eV": 14, "5 eV": 7.7}, "plasmonic_quality_−ε1/ε2_at_633_nm": 0.05, "colour_CIELAB": {"L*": 79, "a*": 0, "b*": 7, "C*": 7}, "sunlight_absorbed_by_an_opaque_piece_percent": 43, "daylight_through_a_10_nm_film_percent": 25, "width_of_hyperbolic_range_eV": 0.0, "absorption_of_a_small_sphere_in_water_um2_per_um3": {"400 to 700 nm": 16, "700 to 1350 nm": 5.0}, "mean_interband_ε2_from_800_to_2500_nm": 31}, "ground_state": {"method": "r²SCAN", "program": "dft", "energy_above_hull_meV_per_atom": 0, "magnetic_order": "none"}, "notes_on_the_results": {"notes": ["The free electrons' plasma energy is 3.75 eV (3.7 across c and 3.9 along c). The mean ε₁ first rises through zero at 0.94 eV, but with an ε₂ of 29 that is too damped to count as a plasmon. The lowest zero that is sharp, or has little loss, is the plasmon at 12.31 eV.", "The mean ε₂ of the transitions between bands is already over 1 at 0.3 eV, the lowest energy that is looked at, so no onset is given. A clear window, in which it stays under 1 just above the plasmon, is looked for only where the plasmon lies under 5 eV.", "At 633 nm, by axis, ε is −3.9 + 22i across c and 4.2 + 20i along c. Depending on the polarisation, it reflects 59% across c and 51% along c, a contrast of 8 points.", "The absorption of a small sphere of it in water has no strong, clear peak between 0.5 and 5 eV, but rises to 70 μm² per μm³ by 5 eV. The sphere's plasmon needs ε₁ near −3.5 and a small ε₂.", "From 1.37 eV to 2.63 eV, ε₁ is negative for one polarisation and positive for another, and that is the widest of several such stretches. But to count as hyperbolic it has to be larger in size than ε₂ in both, and no such range is 0.05 eV wide. Within that stretch it comes nearest at 2.24 eV, where ε is −5.6 + 16i across c and 5.4 + 19i along c."]}, "run_times": {"this_property": ["r²SCAN single point with independent-particle optics (12 atoms, 384 k-points, 212 bands, k·p interpolation between the k-points): 2.2 min on 4 vCPUs (AMD EPYC)."]}}